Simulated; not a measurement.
{"formula": "VSeBr", "space_group": "C2/m", "property": "band gap", "method": {"name": "HSE06, without phonons or spin–orbit coupling", "program": "dft", "known_error": "In our tests on 44 magnetic insulators of 3d metals, HSE06 missed the measured gap, mostly an edge of absorption, by 0.7 eV on average, and was usually too wide."}, "notes": ["The least direct gap is taken within one spin.", "HSE06's band edges were sought on its k-mesh, at points where the ground state's bands lie at or near their edges, and where its own levels pointed to a narrower gap. So a place that symmetry doesn't fix is usually taken from those bands, and is only rough.", "HSE06 can hold up moments and open a false gap in a compound that is really a metal, as many with one d electron or a mixed valence are.", "Coordinates of k are in the reciprocal axes of the conventional cell.", "The remaining notes are on the crystal's structure and ground state.", "r²SCAN+rVV10 can choose the wrong magnetic order, or give one to a crystal that really has none."], "values": {"band_gap_eV": 1.34, "gap_type": "indirect", "valence_top_at": "zone-boundary point k = (1, 0, −0.5)", "conduction_bottom_at": "near k = (0.75, 0, −0.25)", "least_direct_gap_eV": 1.38, "least_direct_gap_at": "zone-boundary point k = (1, 0, −0.5)"}, "structure": {"cell": {"a": 12.654, "b": 3.638, "c": 6.161, "beta": 99.57}, "sites": [["V", "4i", 0.2485, 0, 0.2929], ["Se", "4i", 0.3761, 0, 0.6297], ["Br", "4i", 0.138, 0, 0.8794]], "relaxed_in": "r²SCAN+rVV10", "starting_structure": "a calculated one from the Alexandria database"}, "ground_state": {"method": "r²SCAN+rVV10", "program": "dft", "energy_above_hull_meV_per_atom": 0, "band_gap_eV": 0.64, "magnetic_order": "ferromagnetic"}, "notes_on_the_results": {"notes": ["At their nearest, the two edges' k-points lie 0.27 Å⁻¹ apart.", "Both edges belong to the majority spin."]}, "run_times": {"this_property": ["HSE06 single point with band energies (6 atoms, 64 k-points, bands at 6 k-points, spin-polarised): 32 s on 16 vCPUs (Intel Xeon)."]}}